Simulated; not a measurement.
{"formula": "MnCoCuGa", "space_group": "F-43m", "property": "magnetic ground state among collinear orders", "method": {"name": "r²SCAN", "program": "dft", "known_error": "On metals of V to Ni other than oxides and halides in our tests, it told rightly whether a magnet has a net moment or is an antiferromagnet in 82 of 96, made strong magnets' net moments 14% too large on average, and gave moments to 13 of 22 that have no magnetic order. Its competing phases and elements may have used any of our builds. Put on one zero, their energies agreed within 0.13 meV per atom in nine of ten, but about one magnetic run in fifty ended in another state."}, "notes": ["The moments are spins alone, and a site's is that within a sphere whose radius is about 0.4 of its atom's shortest bond.", "Moments that are too large can reverse the polarisation's sign, as they do in iron.", "r²SCAN puts the magnetic metals Cr, Fe and Co too low in energy beside many of their compounds, so one that has been made can seem unstable, most of all where that element is among its competing phases.", "In our tests r²SCAN made most magnetic metals' net moments too large, a few by over half. A weak moment can be several times too large, and even a large one may not be real."], "caution": "Some of these results are doubtful; see the notes after them.", "structure": {"cell": {"a": 5.857}, "sites": [["Mn", "4a", 0, 0, 0], ["Co", "4c", 0.25, 0.25, 0.25], ["Cu", "4d", 0.75, 0.75, 0.75], ["Ga", "4b", 0.5, 0.5, 0.5]], "relaxed_in": "r²SCAN", "starting_structure": "a calculated one from the Open Quantum Materials Database"}, "values": {"magnetic_order": "ferromagnetic", "kind_of_order_is_decided_in_this_method": true, "net_moment_μB_per_formula_unit": 5.36, "magnetisation_T": 1.24, "site_moments_μB": {"Mn": 3.63, "Co": 1.61, "Cu": 0.12, "Ga": -0.04}, "spin_polarisation_at_fermi_level_percent": -19, "list_of_orders": [{"order": "parallel spins", "energy_meV_per_magnetic_atom": 0}, {"order": "spins opposed in 1/4 of the Co–Mn pairs at 2.54 Å, none of the Mn–Mn pairs at 4.14 Å and half of the Co–Co pairs at 4.14 Å", "energy_meV_per_magnetic_atom": 35}, {"order": "spins opposed in 1/4 of the Co–Mn pairs at 2.54 Å, half of the Mn–Mn pairs at 4.14 Å and half of the Co–Co pairs at 4.14 Å", "energy_meV_per_magnetic_atom": 40}, {"order": "Co opposed to Mn (spins opposed in all of the Co–Mn pairs at 2.54 Å, none of the Mn–Mn pairs at 4.14 Å and none of the Co–Co pairs at 4.14 Å)", "energy_meV_per_magnetic_atom": 220}]}, "ground_state": {"method": "r²SCAN", "program": "dft", "energy_above_hull_meV_per_atom": 34}, "notes_on_the_results": {"notes": ["By their coarse meshes of k-points, the list's energies can be several meV off.", "The polarisation is averaged over about 0.1 eV, and is negative since it favours the minority spin.", "This is the lowest state found from nine collinear starts. The list's distances and energies, per Mn or Co atom, are from rougher runs with fewer k-points, on the structure relaxed from parallel spins. With the two compared states relaxed and with the full k-points, the best other state of short period (spins opposed in 1/4 of the Co–Mn pairs at 2.54 Å, half of Mn–Mn at 4.14 Å and half of Co–Co at 4.14 Å) lies 40 meV per Mn or Co atom higher. An order that turns over less often, as with two layers up and two down, or unevenly, as with one spin in four, lies closer to parallel spins, at +35 meV per Mn or Co atom in the rougher runs, but isn't counted as the best other state. The list leaves out further states, from +56 up."]}}